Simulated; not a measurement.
{"formula": "Ca3SiO5", "space_group": "R3m", "property": "point defect", "of": {"defect": "interstitial O"}, "method": {"name": "HSE06 supercell at one k-point, with the atoms held where r²SCAN left them after a search in PBEsol, and corrected for its size", "program": "VASP 6.6.1, with our DFT code for the band gap and the permittivities, and pydefect 0.10.1 for the correction", "known_error": "This sort of defect wasn't checked systematically, but donors' levels deeper than 0.1 eV were 0.3 eV from measured ones on average, and anion vacancies' 0.5 eV."}, "notes": ["Charges from 0 to −2 were calculated, in a supercell of 108 atoms whose images lie 11.7 Å apart. There, at one mean-value k-point, away from Γ, VASP relaxed nine defect structures with PBEsol, and then, with r²SCAN, the best at each charge that the defect held. A relaxation stops, often at its first step in the second functional, once it is predicted to gain under 4 meV more in the first or 8 meV in the second, and that gain is counted. One that runs out of steps may have up to 50 meV left. The size correction (after Kumagai and Oba) uses a static permittivity of 8.9 to 10.8 by axis.", "Only its likeliest places were calculated, so a lower one may have been missed. Only the nearest neighbours are listed, so longer bonds may be left out.", "The remaining notes are on the crystal's structure and ground state.", "The gap in r²SCAN is typically 20 to 30% too narrow, by our tests."], "caution": "Some of these results are doubtful; see the notes after them.", "values": {"host_band_gap_eV": 4.82, "stable_charges": [0, -2], "further_charges_may_be_stable": true, "transition_levels": [{"charges": "0/-2", "above_valence_band_eV": 2.2, "below_conduction_band_eV": 2.62}]}, "structure": {"cell": {"a": 7.118, "c": 25.142}, "sites": [["Ca", "9b", 0.1505, 0.8495, 0], ["Ca", "9b", 0.1663, 0.8337, 0.7769], ["Ca", "9b", 0.1828, 0.8172, 0.5547], ["Si", "3a", 0, 0, 0.2239], ["Si", "3a", 0, 0, 0.4379], ["Si", "3a", 0, 0, 0.6587], ["O", "3a", 0, 0, 0.059], ["O", "3a", 0, 0, 0.1595], ["O", "3a", 0, 0, 0.3721], ["O", "3a", 0, 0, 0.5928], ["O", "3a", 0, 0, 0.8294], ["O", "3a", 0, 0, 0.945], ["O", "9b", 0.1239, 0.8761, 0.6815], ["O", "9b", 0.125, 0.875, 0.4599], ["O", "9b", 0.208, 0.792, 0.9109]], "relaxed_in": "r²SCAN", "starting_structure": "a calculated one from the Materials Project"}, "ground_state": {"method": "r²SCAN", "program": "our DFT code", "energy_above_hull_meV_per_atom": 52, "magnetic_order": "none"}, "notes_on_the_results": {"notes": ["The perfect crystal gains by a distortion that a defect or a carrier set off in another calculation, so it is probably unstable at 0 K, and these numbers are for the undistorted form.", "VASP then ran HSE06 on three of the defect's structures and on the perfect cell, with the atoms held. Those are the states that were stable in r²SCAN or might become so, and the hybrid hasn't tested any other charge. The valence-band top is the perfect cell's highest level, moved by r²SCAN's step from its k-point to the true top, and the gap of 4.8 eV is HSE06's by our DFT code.", "As the Fermi level rises through the gap, the defect's charge goes from 0 to −2. (0/−2) lies 2.20 eV above the valence-band top and 2.62 eV below the conduction-band bottom. It takes more than one electron at once (negative U), and there the charge −1 lies 0.42 eV higher. No positive state was found to be stable in the gap.", "Counting from the valence-band top, the study from r²SCAN's energies, in the same gap, has (0/−2) at 2.08 eV.", "At a charge of −2, it has 1 Si at 1.77 Å and 3 Ca at 2.21 to 2.37 Å, and 2 O atoms have moved 0.8 to 1.0 Å away from it. At a charge of 0, it has 1 O at 1.49 Å.", "At a charge of 0, HSE06 leaves a force of 0.7 eV/Å, net of any in the perfect cell, on an atom, so that state might gain up to some tenths of an eV by relaxing.", "No run was made at a positive charge, since the search stops where PBEsol shows no level of the defect's own for more holes, so such a state isn't ruled out.", "HSE06 often makes so wide a gap too narrow, by a few tenths of an eV or, in the widest, by over 2 eV, so levels may lie further from one edge or both than is given, and one just inside the true gap may be missed.", "The remaining notes are on the crystal's structure and ground state.", "Another structure of this formula, one from the Materials Project in space group P-1, lies 36 meV per atom below the crystal."]}, "run_times": {"this_property": ["Our DFT code, r²SCAN single point (27 atoms, 25 k-points): 12 s on 4 vCPUs (AMD EPYC).", "Our DFT code, HSE06 single point (27 atoms, 16 k-points): 40 s on 16 vCPUs (AMD EPYC).", "Our DFT code, r²SCAN single point with band energies (27 atoms, 4×4×4 k-mesh, bands at 4 k-points): 22 s on 4 vCPUs (AMD EPYC).", "Our DFT code, r²SCAN DFPT Γ-point phonons, permittivity and Born charges with their ground state (27 atoms, 25 k-points, further k-points of its own for the field's response): 68 s on 16 vCPUs (AMD EPYC).", "pydefect, finite-size charge corrections, 8 runs: 2 to 4 s each on 4 vCPUs, summing to 21 s.", "Its runs, timed or not, include those on the perfect crystal, and the semilocal search for the defect's structures."]}}